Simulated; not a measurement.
{"step": "Ru(PF3)2* → Ru(PF3)* + PF3*", "covered_by": "Si*, 14 in the cell, or 14.4 a nm²", "face": "CsCl-type RuSi(110)", "about": "Part of a network of reactions for the thermal atomic layer deposition of RuSi on itself. The slab was cut from the crystal at rev-vdW-DF2's lattice (a = 2.931 Å), and is 6.3 Å thick, with its lowest 50% of atoms held and Ru and Si outermost. In rev-vdW-DF2 it had the lowest surface energy of 8 endings of 5 low-index faces that aren't polar, each in its smallest cell, at chemical potentials midway between those of the film's equilibria with its two neighbouring solids. In rev-vdW-DF2's tests of this slab with Cl, CO and an adatom, a finer k-mesh than the energies' moved an energy of adsorption by up to 0.03 eV (1.5%), a wider cell (where the site was the same) by 0.02 eV (1.1%), and more held layers by 0.04 eV (2.2%), where the percentages are of those energies' mean size. The film is taken to be this form of the crystal, though it may grow in another, or be amorphous.", "method": "Plane-wave PAW DFT in our DFT code. rev-vdW-DF2 made the structures and vibrations, from starts that learned potentials proposed, and r²SCAN+rVV10, optB88-vdW and RPBE are single points on those structures. optB88-vdW is close kin to rev-vdW-DF2, so their agreement shows little. RPBE has no dispersion, so it binds large fragments too weakly, to the slab and to each other. A star marks what is adsorbed. Energies are electronic, with no zero-point energy unless they say so. PET-MAD ran with D3 dispersion. The slab is Ru32Si32, with its lowest 32 atoms held, in a cell of 0.97 nm² by 25 Å, with a dipole correction. Its k-mesh is 2×2 shifted for structures and 3×3 for energies, which are extrapolated from a Gaussian smearing of 0.2 eV. Each energy had a search for lower electronic states. rev-vdW-DF2's also tested for a magnet, and the other methods have spin only where it found one. In a bond or a structure the slab's atoms are marked (s) and the layer's (l), and z is from the slab's highest atom under the layer alone. Atoms count as bonded within 1.22 times the sum of their covalent radii plus 0.1 Å, and hollows of different stacking aren't told apart. Wavenumbers are with the slab held still, so by the reduced mass the stretch of a bond to one of its atoms is too low, by up to about half where that atom is much the lighter. The layer is held still too, so the stretch of a heavy atom's bond to one of its light atoms can be several times too low. The layer serves as the surface. Its atoms stay near their places in the lowest arrangement found in which all touch the slab, and none of the slab's moves by over about 1.8 Å. Each energy is taken against that layer alone. Whatever the equation names is added to the whole layer. Whether such a layer would form, or last at a process's temperature, isn't tested here. Each reactant and product is at its lowest found, in a cell of its own with the whole layer.", "the_layer_alone_in_rev-vdW-DF2": {"copies_by_their_bonds": {"Si to 1 Ru and 1 Si": 10, "Si to 2 Ru and 1 Si": 4}, "contacts_of_bonding_length_between_copies": {"Si–Si": 22}}, "search": "The learned potential PET-MAD began 18 scans and 40 guesses with the bonds half made, and refined the lowest. DFT tried 2 of its lowest paths, and a lower one may exist. Moves between sites are taken to be faster than the step.", "known_errors": ["Against 15 barriers of small molecules on Ru, Rh, Ir and NiAl, derived from measurements (three are those of functionals that match molecular beams, one of them RPBE), the mean absolute error was 0.41 eV (46% of the mean size) in rev-vdW-DF2, 0.50 (55%) in r²SCAN+rVV10, 0.35 (39%) in optB88-vdW and 0.16 (18%) in RPBE. On average rev-vdW-DF2 put the 7 from the gas 0.56 eV (77%) too low, the 5 splittings on the surface 0.29 eV (31%) too low and the 3 recombinations 0.28 eV (22%) too high. In rev-vdW-DF2, 29 differences between them of over 0.2 eV (0.87 on average) were 58% off, and 86% had the right sign. So rev-vdW-DF2 missed our pass mark (0.2 eV and 25%, with differences under 50% off and 85% right in sign). RPBE met it. Trends between faces are barely tested. No measured case had a halogen, a precursor or a large ligand, or was on Mo or a silicide.", "In all 26 whole reactions that were checked against tabulated enthalpies (of metal halides, carbonyls and RuO₄), all four methods put the way from the gaseous precursor to the film too far uphill, by a mean 1.6 to 1.9 eV a molecule (47% to 57% of the mean size). Their spread doesn't show this error, and how it's shared among the steps is unknown.", "That check is of clean faces. Among spectators only two values were checked, water's binding among O on Ru and CO's barrier to burning among O on Rh (with 0.44 of a layer, against the measured 0.5), and the mean absolute error was 0.18 eV (20% of the mean size) in rev-vdW-DF2, 0.33 (37%) in r²SCAN+rVV10, 0.18 (21%) in optB88-vdW and 0.27 (30%) in RPBE. These are too few for a pass.", "A lower arrangement may exist. A fragment that is no step's reactant has seldom had such a start.", "Of 161 random states and tops on covered faces, a search twice as long from another seed found one lower by over 0.1 eV for 29 (18%), by 1.12 eV at most, and only a higher one for 25. It found one for 1 of the 2 that had none.", "In 14 random cases with no spin in the narrower cells, VASP's r²SCAN+rVV10 gave the saddles' heights over their two ends within 0.008 eV of this program's on average (1.0% of their mean size), and 0.04 eV at worst."], "outcome": "The top is a saddle that was converged on DFT's forces, with a negative curvature along its mode. DFT relaxations from its two sides gave the structures before and after it. Those could stop at 0.05 eV/Å, so either may be a shelf and no true minimum.", "top_above_the_reactants_eV": {"covered": {"rev-vdW-DF2": 1.64, "r²SCAN+rVV10": 1.62, "optB88-vdW": 1.85, "RPBE": 1.49, "range": "0.36 eV, 22% of their mean size (0.23 eV without RPBE)"}, "clean": {"r²SCAN+rVV10": 1.45, "optB88-vdW": 1.25, "RPBE": 1.26}}, "top_above_the_products_eV": {"covered": {"rev-vdW-DF2": 1.24, "r²SCAN+rVV10": 1.15, "optB88-vdW": 1.22, "RPBE": 1.31, "range": "0.16 eV, 13% of their mean size (0.09 eV without RPBE)"}, "clean": {"r²SCAN+rVV10": 1.12, "optB88-vdW": 0.91, "RPBE": 1.0}}, "reaction_energy_eV": {"covered": {"rev-vdW-DF2": 0.39, "r²SCAN+rVV10": 0.47, "optB88-vdW": 0.63, "RPBE": 0.18, "range": "0.45 eV, 108% of their mean size (0.24 eV without RPBE)", "signs": "agree"}, "clean": {"rev-vdW-DF2": 0.31, "r²SCAN+rVV10": 0.34, "optB88-vdW": 0.34, "RPBE": 0.26}}, "rise_of_the_top_from_the_clean_face_eV": {"r²SCAN+rVV10": -0.84, "optB88-vdW": -0.66, "RPBE": -0.91, "signs": "agree"}, "rates": {"about": "By transition-state theory, at kT/h over the highest in free energy of the top and the two sides, with no tunnelling, diffusion or count of equivalent paths. Where two fragments meet, a constant is per site, and is to be multiplied by both coverages. The adsorbate's atoms vibrate harmonically on a rigid slab, with imaginary modes and those under 50 cm⁻¹ raised to that, which understates the entropy of what is loosely bound. They leave out the layer's own vibrations and the entropy of its arrangements.", "°C": [200, 300, 400], "forward": {"rev-vdW-DF2_zero_point_change_to_the_top_eV": -0.05, "rev-vdW-DF2_prefactor_over_the_top_at_300_°C_per_s": "9.7e+13", "log10_rate_constant_per_s": {"rev-vdW-DF2": [-3.0, 0.0, 2.1], "r²SCAN+rVV10": [-2.9, 0.1, 2.2], "optB88-vdW": [-5.3, -1.8, 0.6], "RPBE": [-1.4, 1.3, 3.3], "range": [3.9, 3.1, 2.7], "range_without_RPBE": [2.4, 1.9, 1.6]}}, "backward": {"rev-vdW-DF2_zero_point_change_to_the_top_eV": -0.01, "rev-vdW-DF2_prefactor_over_the_top_at_300_°C_per_s": "1.6e+12", "log10_rate_constant_per_s": {"rev-vdW-DF2": [-0.9, 1.4, 3.0], "r²SCAN+rVV10": [0.1, 2.2, 3.7], "optB88-vdW": [-0.7, 1.6, 3.2], "RPBE": [-1.6, 0.8, 2.5], "range": [1.7, 1.4, 1.2], "range_without_RPBE": [1.0, 0.8, 0.7]}}}, "in_rev-vdW-DF2": {"apart": {"Ru(PF3)2*": "Ru to 4 Si", "Ru(PF3)*": "Ru to 1 Ru and 6 Si", "PF3*": "no bond to the slab"}, "along_the_path": {"before": {"eV_against_the_top_on_the_structures_mesh": -1.05, "parting_Ru1–P7_Å": 2.24, "bonded": "Ru to 4 Si"}, "top": {"eV_against_the_top_on_the_structures_mesh": 0.0, "parting_Ru1–P7_Å": 3.3, "bonded": "Ru to 4 Si"}, "after": {"eV_against_the_top_on_the_structures_mesh": -0.18, "parting_Ru1–P7_Å": 4.25, "bonded": "Ru to 1 Ru and 4 Si"}}, "at_the_top": {"bonds_to_the_slab_Å": {"Ru1–Si(l)": [2.26, 2.27, 2.37, 2.41]}, "own_bonds_Å": {"Ru1–P3": 2.21, "F2–P3": 1.59, "P3–F4": 1.58, "P3–F5": 1.58, "F6–P7": 1.59, "P7–F8": 1.59, "P7–F9": 1.6}, "bader_charge_e": -1.04, "bader_charges_e": {"Ru1": -0.9, "F2": -0.81, "P3": 2.31, "F4": -0.79, "F5": -0.79, "F6": -0.8, "P7": 2.32, "F8": -0.79, "F9": -0.79}, "work_function_eV": {"the_layer_alone": 4.31, "with_it": 5.18}, "wavenumbers_cm-1": "58i 19 21 30 34 37 46 55 63 117 154 166 213 251 286 314 319 346 350 442 490 765 777 782 786 812 830", "structure_Å": "Ru1 0.00 0.00 3.20; F2 2.35 -1.74 4.78; P3 1.11 -0.75 4.95; F4 1.83 0.28 5.92; F5 0.35 -1.58 6.06; F6 -3.05 0.18 5.52; P7 -2.03 1.40 5.38; F8 -1.20 1.14 6.71; F9 -3.01 2.53 5.96; Si(l) -0.13 -1.96 2.06; Si(l) -2.16 -0.44 2.32; Si(l) 1.81 0.75 2.04; Si(l) -0.19 2.23 2.29"}}, "notes": ["PF3* is bound differently on the clean face (P to 1 Ru), so the two faces' values are of unlike states.", "On the clean face, the Ru–F distance is already 2.56 Å in the minimum before the saddle, which is past what counts as a bond. "], "doubts": ["Some of these results are doubtful; see the notes after them."], "notes_on_the_results": {"doubts": ["Ru(PF3)2* moves an atom of the slab or the layer by 1.3 Å, so it doesn't simply lie on the face as that was cut.", "In rev-vdW-DF2 1 of 5 starts of Ru(PF3)* didn't stay as they were. The lowest of those moved an atom of the surface by 2.0 Å, 0.38 eV above the given state.", "In rev-vdW-DF2 1 of 5 starts of PF3* didn't stay as they were. The lowest of those moved an atom of the surface by 1.8 Å, 0.40 eV above the given state.", "The top moves an atom of the slab or the layer by 1.0 Å, so it doesn't simply lie on the face as that was cut."]}, "run_times": ["a search for a fragment's layers with the learned potential PET-MAD (84 atoms): 1,604 s on 16 vCPUs (AMD EPYC).", "anneals by molecular dynamics, and relaxations with a learned potential, and not DFT (78 atoms): 102 s on one shared H100.", "relaxations with a learned potential, and not DFT (78 atoms): 2 s on one shared H100.", "rev-vdW-DF2 relaxation of a slab in our DFT code, 5 runs (78 atoms): 53 to 142 s each on 16 vCPUs (AMD EPYC, Intel Xeon).", "rev-vdW-DF2 single point on a slab in our DFT code, with a search for lower electronic states, 4 runs (78 to 87 atoms): 32 to 270 s each on 16 vCPUs (AMD EPYC, Intel Xeon).", "a search for a fragment's poses with the learned potential PET-MAD (87 atoms): 1,046 s on 16 vCPUs (AMD EPYC).", "a search for a step's saddles with the learned potential PET-MAD (87 atoms): 960 s on 16 vCPUs (AMD EPYC).", "rev-vdW-DF2 search for a saddle and its ends in our DFT code, with the learned potential PET-MAD choosing the steps (87 atoms): 619 s on 16 vCPUs (AMD EPYC).", "r²SCAN+rVV10 single point on a slab in our DFT code, with a search for lower electronic states, 2 runs (78 to 87 atoms): 114 to 184 s each on 16 vCPUs (AMD EPYC, Intel Xeon).", "optB88-vdW single point on a slab in our DFT code, with a search for lower electronic states, 2 runs (78 to 87 atoms): 37 to 46 s each on 16 vCPUs (AMD EPYC, Intel Xeon).", "RPBE single point on a slab in our DFT code, with a search for lower electronic states, 2 runs (78 to 87 atoms): 26 to 38 s each on 16 vCPUs (AMD EPYC, Intel Xeon).", "rev-vdW-DF2 force constants of an adsorbate by finite differences in our DFT code, 2 runs (87 atoms): 409 to 873 s each on 16 vCPUs (Intel Xeon)."]}